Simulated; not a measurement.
{"formula": "BaCrO4", "space_group": "Pnma", "property": "the band gap in the modified Becke–Johnson potential, a semilocal stand-in for a hybrid", "method": {"name": "the mBJ potential, starting from the crystal as relaxed in r²SCAN", "program": "VASP 6.6.1", "run_in": "mBJ", "in_general": "Tran and Blaha's potential (2009) is made for gaps. It is self-consistent on the ground state's structure and magnetic order, without spin–orbit coupling. In our tests against measured gaps, it erred by 0.2 eV without bias for 29 common s–p semiconductors, where r²SCAN was 0.55 too low. mBJ averaged 0.7 too low for wide-gap insulators, 0.4 for empty d shells and 1.3 for copper(I). Open d shells can be far off. VASP gives the potential and its levels, and our own scripts find the band edges.", "caveats": ["The authors of mBJ fitted its two parameters to the measured band gaps of 23 solids, and this crystal may have been among them."]}, "values": {"band_gap_in_mBJ_in_eV": 3.52, "excess_of_the_least_direct_gap_over_the_band_gap_in_mBJ_in_eV": 0.01}, "structure": {"cell": {"a": 9.102, "b": 5.534, "c": 7.337}, "sites": [["Ba", "4c", 0.1836, 0.25, 0.1556], ["Cr", "4c", 0.058, 0.25, 0.6939], ["O", "4c", 0.1822, 0.25, 0.5334], ["O", "4c", 0.3907, 0.25, 0.8856], ["O", "8d", 0.0816, 0.0091, 0.8222]], "relaxed_in": "r²SCAN", "starting_structure": "a calculated one from the Materials Project"}, "notes_on_the_results": {"notes": ["Band gap in mBJ, by VASP, on the structure that r²SCAN gave: 3.52 eV, indirect, from the zone-boundary point k = (0.5, 0, 0.5) to a point near k = (0, 0.17, 0.33). The least direct gap is 3.54 eV, at Γ. Here k is in the reciprocal axes of the conventional cell.", "The potential's strength c, which follows from the cell's mean of |∇ρ|/ρ, is 1.42. Becke and Johnson's own potential has c = 1.", "Band gap in r²SCAN itself, by our DFT code in the ground state: 3.24 eV, indirect, from the zone-boundary point k = (0.5, 0, 0.5) to Γ."]}, "run_times": {"this_calculation": ["VASP, mBJ ground state and band-edge search (24 atoms, 24 k-points): 14 min on 16 vCPUs (Intel Xeon)."]}}